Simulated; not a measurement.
{"property": "capture of carriers at a defect's level", "host": "silicon", "formula": "Si", "space_group": "Fd-3m", "defect": "Pt on a site of Si next to Zn on a site of Si", "symbol": "Pt_Si–Zn_Si", "level": "(0/-1)", "series": ["Capture at the levels of Pt_Si–Zn_Si in silicon", "Capture at the (0/-1) level of Pt_Si in silicon, alone and with a neighbouring defect", "Capture at the (0/-1) level of Zn_Si in silicon, alone and with a neighbouring defect"], "method": "Every value is calculated by DFT, and not measured, in our plane-wave PAW DFT code. Each is under its method's name: the screened hybrid HSE06; DD-r²SCAN, which is r²SCAN with a share of 1/ε∞ = 0.089 of unscreened exact exchange; the middle-range hybrid HISS; or plain r²SCAN, whose gap is too narrow. The cell has 216 sites, on r²SCAN's lattice, with a shifted 2×2×2 k-mesh and smooth cutoffs centred on 330 eV (HSE06 and HISS) and 570 eV (DD-r²SCAN and r²SCAN). Each charge's start came from a search of many sites, shapes and spins in r²SCAN and HSE06, on an earlier build. HSE06 relaxed those starts. To find two states that a downhill path joins, one charge's structure is then given the other charge and relaxed. Each method relaxed both states at those spins, and followed each along the line through the minima, with closed shells kept unpolarised. Lower electronic states were searched for at both minima's structures, and not at the other points. The points take a looser SCF tolerance than the default, which moved a test's energy by under 0.2 meV. Where the carrier leaves its orbital on the defect, the difference of the two curves is extended as a straight line. Levels have Kumagai and Oba's correction (Phys. Rev. B 89, 195205), and count from that method's own band edges. Cross-sections follow Alkauskas, Yan and Van de Walle (Phys. Rev. B 90, 075202), on each method's anharmonic curves. All take HSE06's electron–phonon coupling with the bands within 26 meV of the edge, uncorrected for the cell's charge, and a point charge's Sommerfeld factor at HSE06's harmonic mean mass. That analysis is by our own code. There is no spin–orbit coupling, dispersion term, vibrational entropy or narrowing of the gap by vibrations.", "lab_check": {"result": "This kind missed most of the marks that were set before it was compared with measurements. Only its levels passed. The figures are HSE06's, mostly for Si, Ge and GaN, and no gate oxide or silicon nitride was checked.", "levels": "Passed in HSE06 and DD-r²SCAN, and missed in the other two. 55 of 57 were found, and missed by 0.13 eV on average (10% of the gap), and by up to 0.67. DD-r²SCAN's missed by 0.13, HISS's by 0.18 and r²SCAN's by 0.28. Differences within a host missed by 0.14 eV, which is 90% of their mean size, though those over 0.2 eV had the right sign in 93% of pairs. The only three in oxides (Ga₂O₃ and ZnO) were all about 0.4 eV too shallow (34 to 71% of their depth). HSE06's gaps of GaN and AlN are 8% too narrow, and the other hybrids' 5 to 16% too wide. Oxides' gaps may be further off.", "relaxation_energies": "Missed. 20 were too large by 0.17 eV on average (53% of the measured mean), as an offset and not a factor, and the other hybrids' were larger still. In GaN about 0.07 eV of that comes from how the measured ones are defined. Changes within a host were good to 28%, and those over 0.1 eV had the right sign in 96% of pairs. Ten phonon energies were 37% too low, largely as they leave out the ions beyond the cell.", "light": "Missed. All 16 energies were too low, by 0.45 eV on average (17%; DD-r²SCAN's missed by 12% and HISS's by 11%) and by up to 1.3 in ZnO, though changes over 0.2 eV within a host all had the right sign. Ten widths in GaN were within 11% on average, but their order was unreliable.", "cross_sections": "Missed badly. 30 of 44 got a value. The 16 that release under three times their relaxation energy were off by a median factor of 10, and by up to 10⁵. The other 14 were off by a median factor of about 6,000, and by up to 10¹⁰ or more, nearly all too low, as were all 7 at attractive centres.", "barriers": "Missed. The cross-sections' own had a value for only 11, which missed by 0.02 eV on average, or as much as their size. Of the 16 classical barriers on the curves, 8 were under 0.1 eV, and the rest were 0.12 to 2.3 eV. So a high barrier or a small cross-section here doesn't show that the real capture is slow."}, "known_error": "A random sample, of 69 levels of 25 defects, was repeated in HSE06 in a cell about twice as large, at one k-point. In gaps over 2 eV the levels moved by 0.3% of the gap on average, the relaxation energies by 1.5% of their mean and the barriers by 5% of theirs. In narrower gaps those were 1.3%, 7% and 27%, the last mostly in a few cases. Cross-sections typically moved under twofold, but at worst by over 10⁵ (in Ge). By the later, fuller set of those repeats, about one in nine distances between the minima, and one in seven Huang–Rhys factors, moved by 10% or more. Searching 26 crossings in all coordinates changed their barriers by about 20% of their mean, and lowered 5 by over 0.1 eV. In a small cell, VASP's HSE06 repeated 172 sums of the two relaxation energies to 0.3% of their mean in the wider gaps, and to 0.5% in the narrower. In one more it ended in another electronic state, and was 55% higher. A barrier that rests on an extended curve is rough. Searching 61 defects again, with three times the random moves, found a lower state at 7 of their 183 stable charges (4%).", "definitions": "Q is the mass-weighted distance along the straight line from the higher charge's minimum (x = 0) to the lower's (x = 1). A charge's relaxation energy is its energy at the other's structure above its own minimum. Its phonon energy is from the cell's curvature along Q about that minimum, and its Huang–Rhys factor counts the phonons in its relaxation. A barrier on the curves is the least classical energy at which the two states meet, with the carrier at its band's edge. Tunnelling or a crossing off the line can make a real activation energy far lower, and a repulsive centre's field adds to it. Marcus's is (released − λ)²/4λ, for the mean relaxation energy λ, where the two are within twofold. A capture is inverted if it releases more than the final charge's relaxation energy. Light's energies are vertical ones, between the level and that band's edge. They're given where they lie in the gap and both charges keep the carrier on the defect, and don't show that it glows. A width is at half height, for a Gaussian. It takes one vibration along the line for all those in the cell, and so is narrower than they would give wherever soft and stiff ones both take part. A cross-section is for direct capture by many phonons alone, into one final structure, and is the coefficient over √(3kT/m), with the density-of-states mass. It leaves out capture through excited or hydrogen-like states, other vibrations, Auger capture and light, so a real one can be far larger. The carrier is taken to be in its band, though many oxides trap holes by themselves. A host's atom between the sites, with an empty site beside it, has sometimes just swung aside by about 1 Å, with its bonds whole. A small v is a vacancy.", "notes_with_values_in_HSE06_unless_they_name_another_method": ["Some of these results are doubtful; see the notes after them."], "band_gap_eV": {"HSE06": 1.14, "DD-r²SCAN": 1.15, "HISS": 1.42, "r²SCAN": 0.77}, "level_above_valence_band_eV": {"HSE06": 0.93, "DD-r²SCAN": 0.9, "HISS": 1.06, "r²SCAN": 0.74}, "distance_between_the_minima_u½Å": {"HSE06": 3.65, "DD-r²SCAN": 3.09, "HISS": 3.6, "r²SCAN": 2.74}, "longest_move_of_an_atom_Å": {"HSE06": 0.21, "DD-r²SCAN": 0.18, "HISS": 0.21, "r²SCAN": 0.16}, "states": [{"charge": 0, "net_spin_μB": 0, "structure_in_HSE06": "One Pt lies on a 4-fold site of Si, with 3 Si at 2.35 Å and 1 Zn at 2.50 Å. One Zn lies 0.37 Å from a 4-fold site of Si, with 3 Si at 2.36 Å and 1 Pt at 2.50 Å. Those two atoms are 2.50 Å apart.", "relaxation_energy_eV": {"HSE06": 0.15, "DD-r²SCAN": 0.13, "HISS": 0.18, "r²SCAN": 0.11}, "phonon_energy_meV": {"HSE06": 10, "DD-r²SCAN": 11, "HISS": 11, "r²SCAN": 12}, "Huang_Rhys_factor": {"HSE06": 15.0, "DD-r²SCAN": 12.0, "HISS": 16.0, "r²SCAN": 9.6}}, {"charge": -1, "net_spin_μB": 1, "structure_in_HSE06": "One Pt lies on a 4-fold site of Si, with 3 Si at 2.32 to 2.33 Å and 1 Zn at 2.53 Å. One Zn lies on a 4-fold site of Si, with 3 Si at 2.36 to 2.37 Å and 1 Pt at 2.53 Å. Those two atoms are 2.53 Å apart.", "relaxation_energy_eV": {"HSE06": 0.14, "DD-r²SCAN": 0.13, "HISS": 0.16, "r²SCAN": 0.07}, "phonon_energy_meV": {"HSE06": 9, "DD-r²SCAN": 10, "HISS": 10, "r²SCAN": 11}, "Huang_Rhys_factor": {"HSE06": 15.0, "DD-r²SCAN": 12.0, "HISS": 16.0, "r²SCAN": 7.1}}], "electron_capture": {"reaction": "Pt_Si–Zn_Si(0) + e⁻ → Pt_Si–Zn_Si(-1)", "centre": "neutral", "energy_released_eV": {"HSE06": 0.21, "DD-r²SCAN": 0.25, "HISS": 0.36, "r²SCAN": 0.04}, "barrier_rests_on_an_extended_curve_in": "HSE06, DD-r²SCAN and HISS", "barrier_on_the_curves_eV": {"HSE06": 0.01, "DD-r²SCAN": 0.04, "HISS": 0.07, "r²SCAN": 0.01}, "Marcus's_barrier_eV": {"HSE06": 0.01, "DD-r²SCAN": 0.03, "HISS": 0.05, "r²SCAN": 0.01}, "emitted_light_eV": {"HSE06": 0.07, "DD-r²SCAN": 0.12, "HISS": 0.2}, "its_width_at_0_K_eV": {"DD-r²SCAN": 0.08, "HISS": 0.09}, "absorbed_light_that_frees_the_carrier_eV": {"HSE06": 0.36, "DD-r²SCAN": 0.38, "HISS": 0.54, "r²SCAN": 0.15}, "direct_multiphonon_cross_section_at_300_K_cm²": {"HSE06": 3.3e-15, "DD-r²SCAN": 1.3e-15, "HISS": 4.5e-16, "r²SCAN": 1.1e-15}, "its_range_among_the_hybrids_in_decades": 0.9, "in_HSE06": {"coupling_eV_per_u½Å": 0.0049, "coupling_taken_at": "Pt_Si–Zn_Si(-1)", "Sommerfeld_factor_at_300_K": 1.0, "coefficient_at_300_K_cm³_per_s": 6.8e-08, "cross_section_cm²": {"150 K": 4.3e-15, "450 K": 2.5e-15}, "its_activation_energy_near_300_K_eV": -0.01}}, "hole_capture": {"reaction": "Pt_Si–Zn_Si(-1) + h⁺ → Pt_Si–Zn_Si(0)", "centre": "attractive", "energy_released_eV": {"HSE06": 0.93, "DD-r²SCAN": 0.9, "HISS": 1.06, "r²SCAN": 0.74}, "barrier_rests_on_an_extended_curve_in": "r²SCAN", "barrier_on_the_curves_eV": {"HSE06": "not found, as the level stops moving", "DD-r²SCAN": "not found, as too few points count", "HISS": "not found, as too few points count", "r²SCAN": "1.3 to 2.5, by where the extension begins"}, "Marcus's_barrier_eV": {"HSE06": 1.05, "DD-r²SCAN": 1.13, "HISS": 1.17, "r²SCAN": 1.12}, "emitted_light_eV": {"HSE06": 0.78, "DD-r²SCAN": 0.76, "HISS": 0.88, "r²SCAN": 0.63}, "its_width_at_0_K_eV": {"HSE06": 0.09, "DD-r²SCAN": 0.09, "HISS": 0.1, "r²SCAN": 0.08}, "absorbed_light_that_frees_the_carrier_eV": {"HSE06": 1.07, "DD-r²SCAN": 1.02, "HISS": 1.22}, "no_cross_section": "The curves give none."}, "agreement_between_methods": {"the_level_lies": {"in the gap's upper half": "HSE06, DD-r²SCAN, HISS and r²SCAN"}, "the_electron's_capture_is": {"inverted": "HSE06, DD-r²SCAN and HISS", "not inverted": "r²SCAN"}, "the_hole's_capture_is": {"inverted": "HSE06, DD-r²SCAN, HISS and r²SCAN"}, "range_of_λ_among_the_hybrids_as_percent_of_its_mean": 26}, "atoms_in_HSE06": {"orbital_that_takes_the_carrier": "By Löwdin's projections at x = 0.5 and one k-point, which can make like atoms differ, it has 18% on Si2 (mostly p), 18% on Si1 (mostly p), 15% on Pt1 (mostly d), 5% on Si6 (mostly p) and 5% on Si5 (mostly p), and 11% on the half of the atoms that is furthest from the defect.", "bonds_and_near_distances_that_change_most_Å_from_0_to_-1": ["Si1–Si8 2.378 → 2.336", "Si7–Si2 2.378 → 2.336", "Pt1–Zn1 2.499 → 2.534", "Si3–Pt1 2.355 → 2.322", "Si9–Si7 2.371 → 2.345", "Si10–Si8 2.371 → 2.345"], "columns": "atom | place at x = 0, in Å from the defect's middle | move to x = 1, in Å | moments at x = 0 and 1, in μB", "nearest_atoms": ["Pt1 | -0.72 0.72 -0.72 | -0.09 0.09 -0.17 | 0.00 0.24", "Zn1 | 0.72 -0.72 0.72 | -0.11 0.11 -0.07 | 0.00 0.03", "Si1 | -2.16 -0.47 -2.16 | -0.09 -0.08 0.03 | 0.00 0.11", "Si2 | 0.46 2.16 -2.16 | 0.08 0.09 0.02 | 0.00 0.12", "Si3 | -2.16 2.16 0.47 | 0.01 -0.01 -0.02 | 0.00 0.02", "Si4 | 1.89 -1.89 -0.97 | -0.03 0.03 0.03 | 0.00 0.00", "Si5 | 1.89 0.97 1.89 | 0.01 -0.04 -0.01 | 0.00 0.04", "Si6 | -0.97 -1.89 1.89 | 0.04 -0.01 -0.01 | 0.00 0.04", "Si7 | 1.86 3.56 -0.84 | 0.07 0.05 0.00 | 0.00 0.04", "Si8 | -3.56 -1.86 -0.84 | -0.05 -0.07 0.00 | 0.00 0.04", "Si9 | 3.22 4.93 -2.22 | 0.04 0.03 0.01 | 0.00 0.03", "Si10 | -4.93 -3.22 -2.22 | -0.03 -0.04 0.01 | 0.00 0.03"]}, "curves_in_HSE06": {"columns": "x | Q in u½Å | the cell's energy in eV above its own minimum, of Pt_Si–Zn_Si(0) | of Pt_Si–Zn_Si(-1). Brackets mark a point that the curve leaves out, as one charge's electrons are changing their state there or before it, and a dash one that wasn't obtained.", "points": ["-3.75 | -13.69 | 2.548 | –", "-2.72 | -9.92 | 1.384 | –", "-1.81 | -6.60 | 0.610 | –", "-0.93 | -3.40 | 0.155 | (0.336)", "0.00 | 0.00 | 0.000 | 0.139", "0.25 | 0.91 | 0.010 | 0.077", "0.50 | 1.82 | 0.040 | 0.034", "0.75 | 2.74 | 0.088 | 0.008", "1.00 | 3.65 | 0.153 | 0.000", "2.01 | 7.34 | 0.556 | 0.140", "3.09 | 11.27 | 1.217 | 0.617", "4.09 | 14.93 | 2.099 | 1.434", "5.05 | 18.44 | (3.252) | 2.609"]}, "host_crystal": {"primitive_cell_Å": ["0.0000 2.7221 -2.7221", "-2.7221 -2.7221 0.0000", "0.0000 2.7221 2.7221"], "supercell_matrix": [[-3, -6, -3], [-3, 0, 3], [-3, 0, -3]], "nearest_image_Å": 16.3, "means_over_directions_in_HSE06": {"optical_permittivity": 11.22, "static_permittivity": 11.2}, "masses_of_one_band_and_valley_in_HSE06": {"electron": {"density_of_states": 0.32, "harmonic_mean": 0.26}, "hole": {"density_of_states": 0.57, "harmonic_mean": 0.22}}}, "notes_on_the_results": {"notes_with_values_in_HSE06_unless_they_name_another_method": ["In HSE06 the level stops moving along the line before it reaches the valence band. An excited state, which an extended curve may follow, or other motions could still take it there, so this doesn't show that holes are captured slowly."]}, "run_times": ["HSE06 relaxation and search for lower electronic states in our DFT code, 3 runs (216 atoms): 33 to 137 s each on one H100.", "HSE06 in our DFT code: both charges' relaxations, the points of both curves, and the searches for lower electronic states (216 atoms): 326 s on one H100.", "HSE06 relaxation of the perfect supercell, and band edges in the primitive cell, in our DFT code (216 atoms): 14 s on one H100.", "HSE06 electron–phonon couplings with the band edges in our DFT code (216 atoms): 232 s on one H100.", "DD-r²SCAN in our DFT code: both charges' relaxations, the points of both curves, and the searches for lower electronic states (216 atoms): 1,189 s on one H100.", "DD-r²SCAN relaxation of the perfect supercell, and band edges in the primitive cell, in our DFT code (216 atoms): 26 s on one H200.", "HISS in our DFT code: both charges' relaxations, the points of both curves, and the searches for lower electronic states (216 atoms): 405 s on one H100.", "HISS relaxation of the perfect supercell, and band edges in the primitive cell, in our DFT code (216 atoms): 37 s on one H200.", "r²SCAN in our DFT code: both charges' relaxations, the points of both curves, and the searches for lower electronic states (216 atoms): 3,094 s on 32 vCPUs (AMD EPYC).", "r²SCAN relaxation of the perfect supercell, and band edges in the primitive cell, in our DFT code (216 atoms): 57 s on 32 vCPUs (AMD EPYC)."]}